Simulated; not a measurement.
{"formula": "Zr2RhIr", "space_group": "Cmcm", "property": "Bader charges", "method": {"name": "r²SCAN, with Bader's analysis of the density", "program": "our DFT code", "known_error": "In our tests on over 100 crystals, our DFT code's and VASP's mean charges of an element differed by 0.01 e in the median, and by about 0.3 e at most, in perchlorates, where our DFT code's match a calculation with all the electrons."}, "notes": ["Sites are numbered by element in the order of the structure's list, and are given only where an element's atoms differ by 0.05 e or more.", "A Bader charge is not an oxidation state: in a salt it's usually smaller, and in an alloy it also counts how the atoms share the space.", "Our own script averages the atoms' charges, and gives any maximum of the density on a bond between two like atoms of a non-metal or metalloid to those atoms.", "Electrons between the atoms, as in an electride, count as an atom's unless the density has a maximum there.", "The values leave out spin–orbit coupling."], "values": {"mean_charges_e": {"Zr": 1.7, "Rh": -1.34, "Ir": -2.06}, "charges_of_unlike_sites_e": {"Zr1": 1.68, "Zr2": 1.73}, "mean_basin_volumes_Å3": {"Zr": 13.2, "Rh": 21.1, "Ir": 25.5}}, "structure": {"cell": {"a": 3.42, "b": 19.809, "c": 4.31}, "sites": [["Zr", "4c", 0, 0.0617, 0.25], ["Zr", "4c", 0, 0.8042, 0.25], ["Rh", "4c", 0, 0.4443, 0.25], ["Ir", "4c", 0, 0.6676, 0.25]], "relaxed_in": "r²SCAN", "starting_structure": "a calculated one from the Open Quantum Materials Database"}, "ground_state": {"method": "r²SCAN", "program": "our DFT code", "energy_above_hull_meV_per_atom": 0, "magnetic_order": "none"}, "run_times": {"this_property": ["Our DFT code, r²SCAN single point with Bader charges (8 atoms, 640 k-points): 35 s on 4 vCPUs (AMD EPYC)."]}}